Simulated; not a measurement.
{"formula": "Nb12WSn3", "space_group": "Pmmm", "property": "Mössbauer parameters", "of": {"nucleus": "119Sn"}, "method": {"name": "r²SCAN", "program": "dft", "known_error": "In our tests its isomer shifts missed 27 measured ones by 0.12 mm/s on average, and its splittings were typically a quarter off, and too large for tin(II)."}, "notes": ["The parameters are for atoms at rest. Velocities are for the γ ray of 23.87 keV. The splitting has the sign of eQVzz, for the excited level's tabulated quadrupole moment Q of −132 mb (Stone, IAEA, INDC(NDS)-0833, 2021). A site's number counts its element's sites in the structure's order.", "The isomer shift is against CaSnO₃ or SnO₂, from the density at the nucleus by a straight line that is fitted to the measured shifts of 27 sites. How well it ranks similar crystals hasn't been tested.", "Spin–orbit coupling is left out, which can move the gradients at and beside W and Sn. In our tests it moved some heavy elements' by next to nothing, and Bi's in Bi₂Se₃ by over half."], "values": {"sites": {"Sn1": {"isomer_shift_mm_per_s": 1.4, "quadrupole_splitting_mm_per_s": -0.16, "Vzz_1e21_V_per_m2": 1.77, "asymmetry": 0.68, "Vzz_axis": "along c"}, "Sn2": {"isomer_shift_mm_per_s": 1.42, "quadrupole_splitting_mm_per_s": -0.03, "Vzz_1e21_V_per_m2": 0.35, "asymmetry": 0.03, "Vzz_axis": "along b"}}, "mean_isomer_shift_mm_per_s": 1.42}, "structure": {"cell": {"a": 5.275, "b": 5.286, "c": 10.546}, "sites": [["Nb", "2i", 0.2589, 0, 0], ["Nb", "2j", 0.2491, 0, 0.5], ["Nb", "2r", 0, 0.5, 0.1176], ["Nb", "2r", 0, 0.5, 0.3718], ["Nb", "4v", 0.5, 0.2578, 0.2431], ["W", "1f", 0.5, 0.5, 0], ["Sn", "1h", 0.5, 0.5, 0.5], ["Sn", "2q", 0, 0, 0.2499]], "relaxed_in": "r²SCAN", "starting_structure": "a calculated one from the Alexandria database"}, "ground_state": {"method": "r²SCAN", "program": "dft", "energy_above_hull_meV_per_atom": 0, "magnetic_order": "none"}, "notes_on_the_results": {"notes": ["By Löwdin's projections, Sn1's valence shell holds 1.20 s and 3.01 p electrons, of which the p orbital along the axis of Vzz holds 1.00 electrons, and the two across it 1.01 each on average; Sn2's valence shell holds 1.19 s and 3.03 p electrons, of which the p orbital along the axis of Vzz holds 1.01 electrons, and the two across it 1.01 each on average. These counts move charge from anions to cations, so they compare only between sites with like neighbours, and to about 0.03 electron. In our tests an imbalance of under 0.2 electron followed the gradient poorly. In a few test crystals an s electron was worth about +3.6 mm/s of shift, and a p electron −0.4."]}, "run_times": {"this_property": ["r²SCAN single point with electric field gradients, 2 runs (16 atoms): 22 s (294 k-points) and 23 s (648 k-points) on 16 vCPUs.", "r²SCAN single point (16 atoms, 294 k-points): 14 s on 16 vCPUs (AMD EPYC).", "Together these used 16 vCPU-minutes."]}}